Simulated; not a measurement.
{"formula": "AlPSe4", "space_group": "I222", "property": "refractive index and optical absorption", "method": {"name": "r²SCAN+rVV10 by independent particles, moved to HSE06's gap, without excitons, local fields, phonons or spin–orbit coupling", "program": "dft", "known_error": "In our tests on 54 crystals with direct gaps over 1.2 eV, it missed the refractive index measured below the gap by 3% on average, while Abbe numbers were about a quarter too high, and absorption near the edge was often only half the measured."}, "notes": ["Local fields would lower the index and the absorption most for light polarised perpendicular to its chains.", "The onsets share the error of HSE06's gap. In our tests on 150 semiconductors to which it gave 1 to 4 eV, HSE06 missed the measured gap by 0.3 eV on average, and was up to about 1 eV too narrow in ionic ones.", "Coordinates of k are in the reciprocal axes of the conventional cell.", "The remaining notes are on the crystal's structure and ground state.", "The gap in r²SCAN+rVV10 is typically 20 to 30% too narrow, by our tests."], "caution": "The crystal's structure or ground state is in some doubt; see the notes after the results.", "values": {"refractive_index_at_long_wavelengths": 2.32, "electronic_permittivity": 5.38, "refractive_index_at_589_nm": 2.45, "refractive_index_at_589_nm_by_polarisation": {"along a": 2.6, "along b": 2.36, "along c": 2.38}, "birefringence_at_long_wavelengths": 0.218, "birefringence_at_589_nm": 0.243, "abbe_number": null, "onset_of_direct_absorption_at_1_per_μm_eV": 2.89, "onset_above_band_gap_eV": 0.68, "onset_of_direct_absorption_at_10_per_μm_eV": 3.68, "direct_absorption_at_589_nm_per_μm": 0, "efficiency_of_an_ideal_solar_cell_0.5_μm_thick_by_direct_absorption_percent": 5.8}, "structure": {"cell": {"a": 5.965, "b": 6.012, "c": 9.348}, "sites": [["Al", "2a", 0, 0, 0], ["P", "2b", 0.5, 0, 0], ["Se", "8k", 0.2274, 0.287, 0.371]], "relaxed_in": "r²SCAN+rVV10", "starting_structure": "a guess, made by putting other elements into another crystal's structure, and relaxing or resizing it with learned potentials"}, "ground_state": {"method": "r²SCAN+rVV10", "program": "dft", "energy_above_hull_meV_per_atom": 18, "magnetic_order": "none"}, "notes_on_the_results": {"notes": ["Every transition is moved up by 0.66 eV, which makes the least direct gap 2.40 eV, as in HSE06. The band gap in HSE06 is 2.21 eV, and without phonons nothing is absorbed between the two.", "The transition across r²SCAN+rVV10's least direct gap, at the zone-boundary point k = (0, 0, 1), is forbidden or nearly so: its Kane energy 2|p|²/m is under 0.01 eV. The first transition at that point whose mean Kane energy is 1 eV or more lies 1.90 eV higher.", "Direct absorption that is under 1 per μm, but can still matter in a thick piece, begins at the least direct gap of 2.40 eV.", "Some polarisation reaches 1 per μm at 2.72 eV, and at 3.08 eV all of them do, a spread of 0.36 eV. By axis, it is first reached at 3.08 eV along a, 2.95 eV along b and 2.72 eV along c.", "Up to 9 eV, the mean ε₂, smoothed by 0.1 eV, has peaks of 8.8 at 5.2 eV, 8.1 at 6.8 eV and 8.3 at 8.3 eV.", "The mean index rises by 0.1205 from 656 to 486 nm, for an Abbe number of 12.0, which doesn't count, since the crystal absorbs at or near those wavelengths.", "Sunlight (AM1.5G) offers 10.4 mA/cm² above the band gap of 2.21 eV, of which a film 500 nm thick on a mirror, with no reflection at its front, absorbs 3.3 by direct transitions. With only the radiative loss of a perfect absorber with that gap, a film's efficiency would be 5.8%.", "The remaining notes are on the crystal's structure and ground state.", "The crystal lies 18 meV per atom above another structure of this formula, one built by analogy with a form of AlPS₄, in space group P-42c."]}, "run_times": {"this_property": ["HSE06 single point with band energies (6 atoms, 4×4×4 k-mesh, bands at 1 k-point): 13 s on 16 vCPUs (AMD EPYC).", "r²SCAN+rVV10 single point with independent-particle optics (6 atoms, 5×5×5 k-mesh, 67 bands, k·p interpolation between the k-points): 33 s on 4 vCPUs (AMD EPYC).", "r²SCAN+rVV10 single point with independent-particle optics (6 atoms, 5×5×5 k-mesh, 1 k-point for the optics, 12 empty bands): 27 s on 4 vCPUs (AMD EPYC).", "Together these used 7.5 vCPU-minutes."]}}